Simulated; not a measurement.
{"formula": "Sc3MgNi", "space_group": "P2_1/m", "property": "orbital make-up of the electronic states", "method": {"name": "r²SCAN, with Löwdin's projections of the states", "program": "our DFT code", "known_error": "In our tests on 61 crystals, our DFT code and VASP agreed within 0.05 eV on a centre and 1 point on a share nine times in ten, but another choice of orbitals often changes a share by 10 to 60% of itself, and typically moves a centre by 0.1 eV, or by 0.3 for an early metal's d and 0.7 for a metal's p."}, "notes": ["Our DFT code projects the states on free atoms' orbitals, made orthogonal by Löwdin's method, and our own script averages over energy, so counts and shares are approximate.", "A shell's centre is the mean energy of the middle 80% of its filled states, over all its element's atoms, and its marks are the means around their 10% and 90% points. Its count includes its share of the bonds, so a formally empty shell has one too.", "Energies are from the Fermi level, and states are counted down to −12 eV, or −17 for Sc 3d. A shell may have gaps between its marks, so its centre is a mean and needn't be a level. Weight in a distant band can pull a mark far out, and the centre too.", "Densities of states are of both spins, and are converged to about 5%, except beside narrow peaks and in dips. Those at the Fermi level are averaged over about 0.1 eV, so beside a steep edge they take in its tail.", "The rest of the states lies in shells that aren't named, such as most elements' outer s, or in no orbital, as between the atoms. Most metals' empty p shells aren't projected on, so their neighbours' counts and shares take in part of that weight.", "The d shell of Sc is wide enough to take in part of the neighbours' states, so its weight in the filled states and at the Fermi level can be too high.", "The remaining notes are on the crystal's structure and ground state.", "r²SCAN can give a metal moments that are too large, or that the real one lacks, and can choose the wrong order."], "values": {"filled_shells": {"Sc 3d": {"electrons_per_atom": 1.9, "centre_eV": -1.32, "lower_mark_eV": -3.1, "upper_mark_eV": -0.2}, "Ni 3d": {"electrons_per_atom": 8.8, "centre_eV": -2.36, "lower_mark_eV": -3.1, "upper_mark_eV": -1.4}}, "states_at_the_fermi_level_per_eV_per_atom": 0.69, "mean_states_per_eV_per_atom_in_ranges_from_the_fermi_level": {"−1.5 to 0 eV": 0.82, "−0.3 to 0 eV": 0.81, "0 to 0.3 eV": 0.82, "0 to 1.5 eV": 1.16}, "shares_at_the_fermi_level_percent": {"Sc 3d": 68, "Ni 3d": 7, "the rest": 24}, "states_at_the_fermi_level_per_eV_per_atom_of_its_element": {"Sc 3d": 0.79, "Ni 3d": 0.25}}, "structure": {"cell": {"a": 8.112, "b": 3.453, "c": 8.549, "beta": 115.01}, "sites": [["Sc", "2e", 0.0152, 0.25, 0.1728], ["Sc", "2e", 0.6388, 0.25, 0.7739], ["Sc", "2e", 0.7871, 0.25, 0.4577], ["Mg", "2e", 0.3239, 0.25, 0.896], ["Ni", "2e", 0.3765, 0.25, 0.4424]], "relaxed_in": "r²SCAN", "starting_structure": "a calculated one from the Alexandria database"}, "ground_state": {"method": "r²SCAN", "program": "our DFT code", "energy_above_hull_meV_per_atom": 84, "magnetic_order": "antiferromagnetic"}, "notes_on_the_results": {"notes": ["Within 1.5 eV of the Fermi level the density of states, per eV and atom and averaged over about 0.1 eV, is highest (1.47) at +0.75 eV. Within 1.5 eV of the Fermi level it is lowest (0.66) at −1.00 eV."]}, "run_times": {"this_property": ["Our DFT code, r²SCAN single point with density of states (20 atoms, 150 k-points, 760-point k-mesh for the density of states, spin-polarised): 4.1 min on 16 vCPUs (Intel Xeon)."]}}